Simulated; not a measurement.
{"formula": "K2Cr2O7", "space_group": "C2/c", "property": "refractive index and optical absorption", "method": {"name": "r²SCAN by independent particles, moved to HSE06's gap, without excitons, local fields, phonons or spin–orbit coupling", "program": "dft", "known_error": "In our tests on 54 crystals with direct gaps over 1.2 eV, it missed the refractive index measured below the gap by 3% on average, while Abbe numbers were about a quarter too high, and absorption near the edge was often only half the measured."}, "notes": ["The chromate ion also absorbs light below this gap, by an excitation within the ion, so the gap is no edge of absorption. The onsets and the Abbe number are then too high, and the index too low.", "The onsets share the error of HSE06's gap. We have no test on chromates, and in our tests on 35 oxides of other early transition metals with wide gaps, HSE06 lay 1.0 eV above the measured edge of absorption on average.", "Coordinates of k are in the reciprocal axes of the conventional cell.", "The remaining notes are on the crystal's structure and ground state.", "In a chromate or an alkali metal's vanadate, the gap in r²SCAN can be too wide, as four were by 15 to 23% in our tests."], "structure": {"cell": {"a": 12.976, "b": 7.369, "c": 7.426, "beta": 91.89}, "sites": [["K", "8f", 0.146, 0.1447, 0.3624], ["Cr", "8f", 0.1033, 0.3264, 0.8684], ["O", "4e", 0, 0.5664, 0.25], ["O", "8f", 0.059, 0.1952, 0.022], ["O", "8f", 0.165, 0.2034, 0.7285], ["O", "8f", 0.1774, 0.5203, 0.4541]], "relaxed_in": "r²SCAN", "starting_structure": "a measured one from the Crystallography Open Database"}, "values": {"refractive_index_at_long_wavelengths": 1.91, "electronic_permittivity": 3.64, "refractive_index_at_589_nm": 1.98, "refractive_index_at_589_nm_by_polarisation": {"at 33° from a": 1.93, "along b": 1.98, "at 31° from c": 2.02}, "birefringence_at_long_wavelengths": 0.086, "birefringence_at_589_nm": 0.092, "abbe_number": 18, "onset_of_direct_absorption_at_1_per_μm_eV": 4.25, "onset_above_band_gap_eV": 0.02, "onset_of_direct_absorption_at_10_per_μm_eV": 4.34, "direct_absorption_at_589_nm_per_μm": 0, "efficiency_of_an_ideal_solar_cell_0.5_μm_thick_by_direct_absorption_percent": 0.0}, "measured": ["Measured on K2Cr2O7 (P-1): refractive index 1.738 (at 589 nm, biaxial crystal).", "Measured on K2Cr2O7 (P-1): refractive index 1.738 (at 589 nm).", "Measured on K2Cr2O7 (P-1): refractive index 1.738 (single index listed)."], "ground_state": {"method": "r²SCAN", "program": "dft", "energy_above_hull_meV_per_atom": 0, "magnetic_order": "none"}, "notes_on_the_results": {"notes": ["Every transition is moved up by 1.21 eV, which makes the least direct gap 4.24 eV, as in HSE06. That is also its band gap.", "The transition across r²SCAN's least direct gap, at a point near k = (0, 0.5, 0), is weak: its Kane energy 2|p|²/m is 0.04 eV, as a mean over polarisations. The first transition at that point whose mean Kane energy is 1 eV or more lies 2.67 eV higher.", "The polarisations' onsets lie close together: their spread, from where one reaches 1 per μm to where all do, is 0.05 eV.", "Up to 11 eV, the mean ε₂, smoothed, has 6 peaks, of which the lowest in energy and the most prominent are 6.6 at 5.0 eV, 3.2 at 6.1 eV, 5.0 at 7.0 eV and 4.2 at 7.9 eV."]}, "run_times": {"this_property": ["HSE06 single point with band energies (22 atoms, 18 k-points, bands at 6 k-points): 19 s on 16 vCPUs (AMD EPYC).", "r²SCAN single point with independent-particle optics, 2 runs (22 atoms, 50 k-points): 28 s (1 k-point for the optics, 57 empty bands) and 11 min (93 empty bands) on 4 vCPUs (AMD EPYC).", "Together these used 50 vCPU-minutes."]}}